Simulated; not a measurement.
{"formula": "Co3Rh2Pt2", "space_group": "C2/m", "property": "relaxed structure and formation energy", "method": {"name": "r²SCAN", "program": "dft", "known_error": "On magnetic metals in our tests, it missed measured formation enthalpies by 0.08 eV per atom and volumes by 2% on average. Its competing phases and elements may have used any of our builds. Put on one zero, their energies agreed within 0.13 meV per atom in nine of ten, but about one magnetic run in fifty ended in another state."}, "notes": ["A learned potential took the relaxation's first steps, and DFT finished it. No distortion of lower symmetry was looked for, except any that an order of spins or orbitals brings, so the crystal may be unstable against one.", "The values with spin–orbit coupling rest on a further run, with no atom moved and the spins started along c. All the others leave it out.", "The hull is built from a list of measured and predicted phases of these elements, in the same method. Most of those were relaxed by a learned potential and then loosely by DFT, which in a few left the potential's cell as it was.", "In our tests the cohesive energies of 22 transition metals missed by 0.4 eV per atom on average, and a compound carries its elements' errors in proportion.", "The states at the Fermi level are averaged over about 0.1 eV.", "A label such as Co1 counts that element's sites, in the structure's order.", "The formation energy is relative to ferromagnetic fcc Co (lower in r²SCAN than its usual form), fcc Rh and fcc Pt.", "Our list of phases has no other structure of this formula, so none was compared.", "r²SCAN puts the magnetic metals Cr, Fe and Co too low in energy beside many of their compounds, so one that has been made can seem unstable, most of all where that element is among its competing phases. In our tests, the formation energies of CoSb, Co₂P, Zr₂Co, HfCo₂, FeGe, FeSi and Cr₃Si lay about 0.1 to 0.2 eV per atom above measured ones, but those of Pt's alloys with Cr or Fe (CrPt₃, FePt, FePt₃ and Fe₃Pt) lay about as far below.", "The magnetic orders were compared without spin–orbit coupling, which is strong on Rh, and can change which is lowest.", "r²SCAN can give a metal moments that are too large, or that the real one lacks, and can choose the wrong order."], "structure": {"cell": {"a": 8.418, "b": 3.765, "c": 5.879, "beta": 97.54}, "sites": [["Co", "2a", 0, 0, 0], ["Co", "4i", 0.284, 0, 0.8624], ["Rh", "4i", 0.1454, 0, 0.4194], ["Pt", "4i", 0.4282, 0, 0.269]], "relaxed_in": "r²SCAN", "before_relaxation": {"source": "a calculated one from the Alexandria database", "space_group": "C2/m", "cell": {"a": 8.474, "b": 3.778, "c": 5.926, "beta": 97.51}, "sites": [["Co", "2a", 0, 0, 0], ["Co", "4i", 0.2825, 0, 0.8627], ["Rh", "4i", 0.1449, 0, 0.4225], ["Pt", "4i", 0.4282, 0, 0.2661]]}}, "values": {"formation_energy_eV_per_atom": -0.055, "energy_above_hull_meV_per_atom": 38, "cohesive_energy_eV_per_atom": 5.26, "band_gap_eV": 0.0, "states_at_fermi_level_per_eV_per_atom": 0.94, "unenhanced_sommerfeld_coefficient_mJ_per_K2_per_mol_of_atoms": 2.23, "density_g_per_cm3": 13.89, "volume_Å3_per_atom": 13.2, "magnetic_order": "ferromagnetic", "kind_of_order_is_decided_in_this_method": true, "net_moment_μB_per_formula_unit": 8.34, "formation_energy_with_spin_orbit_eV_per_atom": -0.051, "band_gap_with_spin_orbit_eV": 0.0, "states_at_fermi_level_with_spin_orbit_per_eV_per_atom": 0.94, "dimensions_of_bonding": 3, "is_polar": false, "nearest_neighbours_Å": {"Co–Pt": 2.54, "Co–Rh": 2.6}, "neighbours": {"Co1": "4 Pt at 2.58 Å, 2 Rh at 2.60 Å and 6 Co (2 at 2.62 and 4 at 2.67 Å) [cuboctahedron]", "Co2": "4 Pt (1 at 2.54 and 3 at 2.64 Å), 5 Co (2 at 2.59, 1 at 2.62 and 2 at 2.67 Å) and 3 Rh (2 at 2.63 and 1 at 2.71 Å) [cuboctahedron]", "Rh": "4 Co (1 at 2.60, 2 at 2.63 and 1 at 2.71 Å), 5 Pt (1 at 2.65, 2 at 2.69 and 2 at 2.75 Å) and 3 Rh (2 at 2.67 and 1 at 2.74 Å) [cuboctahedron]", "Pt": "6 Co (1 at 2.54, 2 at 2.58 and 3 at 2.64 Å), 5 Rh (1 at 2.65, 2 at 2.69 and 2 at 2.75 Å) and 1 Pt at 2.82 Å [cuboctahedron]"}, "lowest_mixture_of_other_formulas": [{"formula": "Co3Pt", "space_group": "P6_3/mmc", "share_of_atoms": 0.457, "formation_energy_eV_per_atom": -0.117, "structure_is_from": "the Materials Project"}, {"formula": "Rh", "share_of_atoms": 0.286}, {"formula": "CoPt2", "space_group": "I4/mmm", "share_of_atoms": 0.257, "formation_energy_eV_per_atom": -0.152, "structure_is_from": "Alexandria"}], "energy_above_that_mixture_meV_per_atom": 38}, "run_times": {"relaxation_and_ground_state": ["The learned potential PET-OMat, first guess at the structure, which DFT may not use (7 atoms): 10 s on 4 vCPUs (AMD EPYC).", "r²SCAN single point, 7 runs (7 atoms): from 12 s (360 k-points, light settings) to 55 s (360 k-points, spin-polarised, light settings) on 4 vCPUs (Intel Xeon), summing to 3.2 min.", "r²SCAN single point, 13 runs (spin-polarised): from 11 s (7 atoms, 980 k-points) to 81 s (14 atoms, 180 k-points, light settings) on 16 vCPUs, summing to 5.4 min.", "r²SCAN relaxation, 4 runs (spin-polarised): from 19 s (7 atoms, 400 k-points, 6 steps) to 34 s (14 atoms, 240 k-points, 7 steps) on 16 vCPUs, summing to 1.7 min.", "r²SCAN single point with band energies, 2 runs (7 atoms, 980 k-points, bands at 307 k-points, spin-polarised): 24 to 28 s each on 16 vCPUs (AMD EPYC).", "r²SCAN single point with density of states (7 atoms, 240 k-points, 1,920-point k-mesh for the density of states, spin-polarised): 17 s on 16 vCPUs (AMD EPYC).", "r²SCAN+SOC single point with density of states (7 atoms, 240 k-points, 1,920-point k-mesh for the density of states): 49 s on 16 vCPUs (AMD EPYC).", "Together these used 2.6 vCPU-hours."]}}